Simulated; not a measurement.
{"formula": "Y2Ir4GaGe3", "space_group": "P-4m2", "property": "plasma frequency and Fermi velocity", "method": {"name": "r²SCAN", "program": "The DFT code and BoltzTraP2 26.3.1", "known_error": "In our tests on 28 metals, its plasma frequencies missed the measured ones by 13% in the median and were mostly too high, most of all in the magnets Fe and FeSn, at 1.7 and 2.6 times the measured."}, "notes": ["BoltzTraP2 interpolated the bands from 126 irreducible k-points. The sums over the Fermi surface are at 300 K, without spin–orbit coupling. The plasma frequency is Drude's, unscreened. All electrons are taken to have one mean free path λ, which isn't calculated. Correlations that make electrons heavier are left out."], "structure": {"cell": {"a": 4.162, "c": 10.229}, "sites": [["Y", "2g", 0, 0.5, 0.25], ["Ir", "1a", 0, 0, 0], ["Ir", "1b", 0.5, 0.5, 0], ["Ir", "2g", 0, 0.5, 0.6342], ["Ga", "1c", 0.5, 0.5, 0.5], ["Ge", "1d", 0, 0, 0.5], ["Ge", "2g", 0, 0.5, 0.8687]], "relaxed_in": "r²SCAN", "starting_structure": "a calculated one from the Alexandria database"}, "values": {"plasma_frequency_eV": 3.9, "rms_fermi_velocity_1e5_m_per_s": 4.31, "resistivity_times_mean_free_path_1e-16_ohm_m2": 15.4, "lowest_plasma_frequency_eV": 2.87, "highest_plasma_frequency_eV": 4.33, "resistivity_times_mean_free_path_along_best_axis_1e-16_ohm_m2": 13.2, "resistivity_times_mean_free_path_along_worst_axis_1e-16_ohm_m2": 23.0}, "ground_state": {"method": "r²SCAN", "program": "dft", "energy_above_hull_meV_per_atom": 29, "magnetic_order": "none"}, "notes_on_the_results": {"notes": ["The plasma frequency is 4.33 eV in the ab plane and 2.87 along c, with a root mean square of 3.90. On their own k-mesh, these sums have 0.56 states per eV and atom at the Fermi level.", "The resistivity times λ is 13.2 × 10⁻¹⁶ Ω m² in the ab plane and 23.0 along c, with a harmonic mean of 15.4."]}, "run_times": {"this_property": ["r²SCAN single point with band energies (10 atoms, 256 k-points, bands at 50 k-points): 29 s on 4 vCPUs (AMD EPYC).", "r²SCAN single point with band energies, 2 runs (10 atoms, 256 k-points): 14 s (bands at 126 k-points) and 29 s (bands at 320 k-points) on 16 vCPUs (AMD EPYC).", "BoltzTraP2, band interpolation and Boltzmann transport, 2 runs (10 atoms, 7 bands): 8 s (50 irreducible k-points) and 8 s (126 irreducible k-points) on 4 vCPUs (AMD EPYC).", "Together these used 14 vCPU-minutes."]}}